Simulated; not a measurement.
{"formula": "In3Sn2", "space_group": "R-3m", "property": "electric field gradients and quadrupole couplings", "method": {"name": "r²SCAN", "program": "dft", "known_error": "In our tests on 74 crystals, 83 quadrupole couplings of various elements lay typically 10% from the measured ones, and within 25% four times in five, though small ones can be far off."}, "notes": ["The gradients are for atoms at rest. Vzz is the tensor's principal value of largest size. A coupling is the size of eQVzz/h, for the isotope's tabulated quadrupole moment Q (Stone, IAEA, INDC(NDS)-0833, 2021). A site's number counts its element's sites in the structure's order.", "Spin–orbit coupling is left out, which can move the gradients at and beside In and Sn. In our tests it moved some heavy elements' by next to nothing, and Bi's in Bi₂Se₃ by over half.", "The remaining notes are on the crystal's structure and ground state.", "r²SCAN puts grey tin, the reference for Sn, about 0.1 eV per atom too far below white tin, the metal (against the real difference in Mehl et al., arXiv:2010.07168). So a metal's formation energy can be about 0.1 eV too high for each Sn atom, as our fit to measured intermetallics also finds, with a wide scatter. That changes its energy above the hull only where elemental Sn is a competing phase."], "caution": "Some of these results are doubtful; see the notes after them.", "values": {"sites": {"In1": {"Vzz_1e21_V_per_m2": 1.07, "asymmetry": 0.0, "Vzz_axis": "along c", "isotope": "115In", "quadrupole_coupling_size_MHz": 19.9, "highest_NQR_line_MHz": 3.31}, "In2": {"Vzz_1e21_V_per_m2": 0.8, "asymmetry": 0.0, "Vzz_axis": "along c", "isotope": "115In", "quadrupole_coupling_size_MHz": 14.9, "highest_NQR_line_MHz": 2.49}, "Sn": {"Vzz_1e21_V_per_m2": -0.7, "asymmetry": 0.0}}}, "structure": {"cell": {"a": 3.342, "c": 41.536}, "sites": [["In", "3a", 0, 0, 0], ["In", "6c", 0, 0, 0.4], ["Sn", "6c", 0, 0, 0.1996]], "relaxed_in": "r²SCAN", "starting_structure": "a calculated one from the Alexandria database"}, "ground_state": {"method": "r²SCAN", "program": "dft", "energy_above_hull_meV_per_atom": 99, "magnetic_order": "none"}, "notes_on_the_results": {"notes": ["At In1, a coarser mesh of k-points changes the gradient by 6%.", "At In2, a coarser mesh of k-points changes the gradient by 6%.", "By Löwdin's projections, In1's p orbital along the axis of Vzz holds 0.55 electrons, and the two across it 0.56 each on average; In2's p orbital along the axis of Vzz holds 0.55 electrons, and the two across it 0.56 each on average. These counts move charge from anions to cations, so they compare only between sites with like neighbours, and to about 0.03 electron. In our tests an imbalance of under 0.2 electron followed the gradient poorly.", "At Sn, a coarser mesh of k-points may change the gradient by up to a quarter, or by 0.04 × 10²¹ V/m² where it is small."]}, "run_times": {"this_property": ["r²SCAN single point with electric field gradients (5 atoms, 3,125 k-points): 11 s on 16 vCPUs (Intel Xeon).", "r²SCAN single point with electric field gradients (5 atoms, 1,600 k-points): 10 s on 4 vCPUs (AMD EPYC).", "r²SCAN single point (5 atoms, 675 k-points): 8 s on 4 vCPUs (AMD EPYC).", "Together these used 4.1 vCPU-minutes."]}}